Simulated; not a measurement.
{"formula": "Zr2V3Al", "space_group": "R-3m", "property": "relaxed structure and formation energy", "method": {"name": "r²SCAN", "program": "dft", "known_error": "On magnetic metals in our tests, it missed measured formation enthalpies by 0.08 eV per atom and volumes by 2% on average. Its competing phases and elements may have used any of our builds. Put on one zero, their energies agreed within 0.13 meV per atom in nine of ten, but about one magnetic run in fifty ended in another state."}, "notes": ["A learned potential took the relaxation's first steps, and DFT finished it. No distortion of lower symmetry was looked for, except any that an order of spins or orbitals brings, so the crystal may be unstable against one.", "The hull is built from a list of measured and predicted phases of these elements, in the same method. Most of those were relaxed by a learned potential and then loosely by DFT, which in a few left the potential's cell as it was.", "In our tests the cohesive energies of 22 transition metals missed by 0.4 eV per atom on average, and a compound carries its elements' errors in proportion.", "The states at the Fermi level are averaged over about 0.1 eV.", "The formation energy is relative to ω-Zr (lower in r²SCAN than its usual form), bcc V and fcc Al.", "Our list of phases has no other structure of this formula, so none was compared.", "r²SCAN can give a metal moments that are too large, or that the real one lacks, and can choose the wrong order."], "caution": "Some of these results are doubtful; see the notes after them.", "structure": {"cell": {"a": 5.187, "c": 13.503}, "sites": [["Zr", "6c", 0, 0, 0.3779], ["V", "9d", 0.5, 0, 0.5], ["Al", "3a", 0, 0, 0]], "relaxed_in": "r²SCAN", "before_relaxation": {"source": "a calculated one from the Alexandria database", "space_group": "R-3m", "cell": {"a": 5.102, "c": 13.588}, "sites": [["Zr", "6c", 0, 0, 0.3762], ["V", "9d", 0.5, 0, 0.5], ["Al", "3a", 0, 0, 0]]}}, "values": {"formation_energy_eV_per_atom": -0.137, "energy_above_hull_meV_per_atom": 64, "cohesive_energy_eV_per_atom": 4.97, "band_gap_eV": 0.0, "states_at_fermi_level_per_eV_per_atom": 0.96, "unenhanced_sommerfeld_coefficient_mJ_per_K2_per_mol_of_atoms": 2.25, "density_g_per_cm3": 5.74, "volume_Å3_per_atom": 17.48, "magnetic_order": "antiferromagnetic", "kind_of_order_is_decided_in_this_method": true, "net_moment_μB_per_formula_unit": 0.0, "dimensions_of_bonding": 3, "is_polar": false, "nearest_neighbours_Å": {"V–V": 2.59, "V–Al": 2.7, "Zr–Al": 3.05}, "neighbours": {"Zr": "3 Al at 3.05 Å, 9 V (6 at 3.07 and 3 at 3.22 Å) and 4 Zr (3 at 3.23 and 1 at 3.30 Å)", "V": "4 V at 2.59 Å, 2 Al at 2.70 Å and 6 Zr (4 at 3.07 and 2 at 3.22 Å) [icosahedron]", "Al": "6 V at 2.70 Å and 6 Zr at 3.05 Å [icosahedron]"}, "lowest_mixture_of_other_formulas": [{"formula": "V", "share_of_atoms": 0.5}, {"formula": "Zr3Al", "space_group": "Pm-3m", "share_of_atoms": 0.267, "formation_energy_eV_per_atom": -0.309, "structure_is_from": "the Materials Project"}, {"formula": "Zr4Al3", "space_group": "P6/mmm", "share_of_atoms": 0.233, "formation_energy_eV_per_atom": -0.512, "structure_is_from": "the Materials Project"}], "energy_above_that_mixture_meV_per_atom": 64}, "notes_on_the_results": {"notes": ["In its magnetic order, a distortion strains the crystal by up to 1.5% and shifts atoms by up to 0.09 Å, which is averaged out in the structure that is given."]}, "run_times": {"relaxation_and_ground_state": ["The learned potential PET-OMat, first guess at the structure, which DFT may not use (6 atoms): 10 s on 4 vCPUs (AMD EPYC).", "r²SCAN single point, 7 runs: from 7 s (6 atoms, 432 k-points, light settings) to 28 s (6 atoms, 1,024 k-points, spin-polarised) on 4 vCPUs (AMD EPYC), summing to 1.9 min.", "r²SCAN single point, 10 runs (spin-polarised): from 11 s (12 atoms, 256 k-points, light settings) to 35 s (12 atoms, 512 k-points) on 16 vCPUs (AMD EPYC), summing to 3.0 min.", "r²SCAN relaxation, 4 runs (spin-polarised): from 14 s (6 atoms, 432 k-points, 7 steps) to 45 s (12 atoms, 200 k-points, 9 steps) on 16 vCPUs (AMD EPYC), summing to 1.8 min.", "r²SCAN single point with band energies (12 atoms, 512 k-points, bands at 298 k-points, spin-polarised): 70 s on 16 vCPUs (AMD EPYC).", "Together these used 1.7 vCPU-hours."]}}